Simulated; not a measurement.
{"formula": "BaCaMgSbP", "space_group": "Cmc2_1", "property": "refractive index and optical absorption", "method": {"name": "r²SCAN+rVV10 by independent particles, moved to HSE06's gap, without excitons, local fields, phonons or spin–orbit coupling", "program": "dft", "known_error": "In our tests on 54 crystals with direct gaps over 1.2 eV, it missed the refractive index measured below the gap by 3% on average, while Abbe numbers were about a quarter too high, and absorption near the edge was often only half the measured."}, "notes": ["If p, d or f levels of Sb form a band edge, spin–orbit coupling mixes them, which can brighten a weak or forbidden transition, though not one that parity forbids, and can shrink the spread between polarisations.", "The onsets share the error of HSE06's gap. In our tests on 150 semiconductors to which it gave 1 to 4 eV, HSE06 missed the measured gap by 0.3 eV on average, and was up to about 1 eV too narrow in ionic ones.", "Coordinates of k are in the reciprocal axes of the conventional cell.", "The remaining notes are on the crystal's structure and ground state.", "Without spin–orbit coupling, a narrow gap in r²SCAN+rVV10 of a compound of Sb, Te, Hg or Tl can be too wide as well as too narrow."], "caution": "Some of these results are doubtful; see the notes after them.", "structure": {"cell": {"a": 4.514, "b": 17.364, "c": 7.668}, "sites": [["Ba", "4a", 0, 0.2166, 0], ["Ca", "4a", 0, 0.0333, 0.3654], ["Mg", "4a", 0, 0.4073, 0.1951], ["Sb", "4a", 0, 0.4344, 0.5741], ["P", "4a", 0, 0.1574, 0.6087]], "relaxed_in": "r²SCAN+rVV10", "starting_structure": "a calculated one from the Open Quantum Materials Database"}, "values": {"refractive_index_at_long_wavelengths": 2.89, "electronic_permittivity": 8.37, "refractive_index_at_589_nm": 3.45, "refractive_index_at_589_nm_by_polarisation": {"along a": 3.14, "along b": 3.62, "along c": 3.57}, "birefringence_at_long_wavelengths": 0.049, "birefringence_at_589_nm": 0.483, "abbe_number": null, "onset_of_direct_absorption_at_1_per_μm_eV": 1.5, "onset_above_band_gap_eV": 0.2, "onset_of_direct_absorption_at_10_per_μm_eV": 2.47, "direct_absorption_at_589_nm_per_μm": 4.2, "efficiency_of_an_ideal_solar_cell_0.5_μm_thick_by_direct_absorption_percent": 25.5}, "ground_state": {"method": "r²SCAN+rVV10", "program": "dft", "energy_above_hull_meV_per_atom": 21, "magnetic_order": "none"}, "notes_on_the_results": {"notes": ["Every transition is moved up by 0.25 eV, which makes the least direct gap 1.39 eV, as in HSE06. The band gap in HSE06 is 1.30 eV, and without phonons nothing is absorbed between the two.", "The transition across r²SCAN+rVV10's least direct gap, at the zone-boundary point k = (0, 1, 0), is weak: its Kane energy 2|p|²/m is 0.11 eV, as a mean over polarisations (0.00 along a, 0.00 along b and 0.32 along c). The first transition at that point whose mean Kane energy is 1 eV or more lies 1.25 eV higher.", "Some polarisation reaches 1 per μm at 1.47 eV, and at 1.93 eV all of them do, a spread of 0.46 eV. By axis, it is first reached at 1.47 eV along a, 1.71 eV along b and 1.93 eV along c.", "Up to 8 eV, the mean ε₂, smoothed, has peaks of 12 at 3.0 eV and 13 at 3.8 eV.", "Light of 589 nm lies above the direct gap, so the index there is the real part of a complex one, which we haven't tested and which can change fast with the wavelength. The mean index rises by 0.6124 from 656 to 486 nm, for an Abbe number of 4.0, which doesn't count, since the crystal absorbs at or near those wavelengths.", "Sunlight (AM1.5G) offers 35.9 mA/cm² above the band gap of 1.30 eV, of which a film 500 nm thick on a mirror, with no reflection at its front, absorbs 27.9 by direct transitions. With only the radiative loss of a perfect absorber with that gap, a film's efficiency would be 25.5%.", "Spin–orbit coupling, which is left out, narrows the least direct gap by 0.10 eV, and may move the onsets by as much."]}, "run_times": {"this_property": ["HSE06 single point with band energies (10 atoms, 48 k-points, bands at 1 k-point): 26 s on 16 vCPUs (AMD EPYC).", "r²SCAN+rVV10 single point with independent-particle optics, 2 runs (10 atoms, 60 k-points): 36 s (1 k-point for the optics, 37 empty bands) and 5.7 min (73 empty bands) on 4 vCPUs (AMD EPYC).", "Together these used 32 vCPU-minutes."]}}